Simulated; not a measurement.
{"formula": "SrNi4B", "space_group": "P6/mmm", "property": "relaxed structure and formation energy", "method": {"name": "r²SCAN", "program": "dft", "known_error": "On alloys and other crystals with few anions or none in our tests, it missed measured formation enthalpies by 0.05 eV per atom and volumes by 1.5% on average. Its competing phases and elements may have used any of our builds. Put on one zero, their energies agreed within 0.13 meV per atom in nine of ten, but about one magnetic run in fifty ended in another state."}, "notes": ["A learned potential took the relaxation's first steps, and DFT finished it. No distortion of lower symmetry was looked for, except any that an order of spins or orbitals brings, so the crystal may be unstable against one.", "The hull is built from a list of measured and predicted phases of these elements, in the same method. Most of those were relaxed by a learned potential and then loosely by DFT, which in a few left the potential's cell as it was.", "In our tests the cohesive energies of 22 transition metals missed by 0.4 eV per atom on average, and a compound carries its elements' errors in proportion.", "The states at the Fermi level are averaged over about 0.1 eV.", "A label such as Sr1 counts that element's sites, in the structure's order."], "values": {"formation_energy_eV_per_atom": -0.169, "energy_above_hull_meV_per_atom": 33, "cohesive_energy_eV_per_atom": 4.6, "band_gap_eV": 0.0, "states_at_fermi_level_per_eV_per_atom": 0.5, "unenhanced_sommerfeld_coefficient_mJ_per_K2_per_mol_of_atoms": 1.17, "density_g_per_cm3": 7.15, "volume_Å3_per_atom": 12.89, "magnetic_order": "none", "dimensions_of_bonding": 3, "is_polar": false, "nearest_neighbours_Å": {"Ni–B": 2.02, "Ni–Ni": 2.5, "Sr–Ni": 2.91}, "neighbours": {"Sr1": "18 Ni (6 at 2.96 and 12 at 3.26 Å) and 2 Sr at 3.39 Å", "Sr2": "12 Ni at 2.91 Å, 6 B at 2.96 Å and 2 Sr at 3.39 Å", "Ni1": "9 Ni (6 at 2.50 and 3 at 2.96 Å) and 3 Sr at 2.96 Å", "Ni2": "2 B at 2.02 Å (94° apart), 7 Ni (2 at 2.50, 4 at 2.57 and 1 at 2.75 Å) and 4 Sr (2 at 2.91 and 2 at 3.26 Å)", "B": "6 Ni at 2.02 Å and 3 Sr at 2.96 Å [BNi₆Sr₃ tricapped trigonal prism]"}, "lowest_mixture_of_other_formulas": [{"formula": "SrNi12B6", "space_group": "R-3m", "share_of_atoms": 0.528, "formation_energy_eV_per_atom": -0.351, "structure_is_from": "the Materials Project"}, {"formula": "Sr2Ni3", "space_group": "P-3m1", "share_of_atoms": 0.347, "formation_energy_eV_per_atom": -0.048, "structure_is_from": "OQMD"}, {"formula": "Ni", "share_of_atoms": 0.125}], "energy_above_that_mixture_meV_per_atom": 33}, "structure": {"cell": {"a": 5.135, "c": 6.776}, "sites": [["Sr", "1a", 0, 0, 0], ["Sr", "1b", 0, 0, 0.5], ["Ni", "2c", "1/3", "2/3", 0], ["Ni", "6i", 0.5, 0, 0.2969], ["B", "2d", "1/3", "2/3", 0.5]], "relaxed_in": "r²SCAN", "before_relaxation": {"source": "a calculated one from the Alexandria database", "space_group": "P6/mmm", "cell": {"a": 5.18, "c": 6.86}, "sites": [["Sr", "1a", 0, 0, 0], ["Sr", "1b", 0, 0, 0.5], ["Ni", "2c", "1/3", "2/3", 0], ["Ni", "6i", 0.5, 0, 0.2975], ["B", "2d", "1/3", "2/3", 0.5]]}}, "notes_on_the_results": {"notes": ["The formation energy is relative to fcc Sr (ferromagnetic in r²SCAN, unlike the real metal; the moments lower that metal by about 8 meV per Sr atom), ferromagnetic fcc Ni and α-rhombohedral B.", "Another structure of this formula, one built by analogy with a form of SrPd₄B, in space group Pnma, lies 3 meV per atom below the crystal, which counts as a tie, and has nearly the same volume.", "The relaxed crystal is itself among the listed phases, one built by analogy with a form of CaNi₄B.", "Weak moments appear on a coarse mesh of k-points, but not on the finest."]}, "run_times": {"relaxation_and_ground_state": ["The learned potential PET-OMat, first guess at the structure, which DFT may not use (12 atoms): 12 s on 4 vCPUs (AMD EPYC).", "r²SCAN single point, 7 runs (12 atoms): from 12 s (294 k-points, light settings) to 66 s (294 k-points, spin-polarised, light settings) on 4 vCPUs (AMD EPYC), summing to 3.0 min.", "r²SCAN single point, 10 runs (spin-polarised): from 11 s (12 atoms, 800 k-points) to 57 s (24 atoms, 144 k-points, light settings) on 16 vCPUs (AMD EPYC), summing to 5.2 min.", "r²SCAN relaxation (12 atoms, 294 k-points, spin-polarised, 5 steps): 14 s on 16 vCPUs (AMD EPYC).", "r²SCAN single point with band energies (12 atoms, 384 k-points, bands at 146 k-points): 13 s on 16 vCPUs (AMD EPYC).", "Together these used 1.7 vCPU-hours."]}}